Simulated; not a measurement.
{"formula": "C3H3IO2", "space_group": "Cmce", "property": "band gap", "method": {"name": "HSE06, without phonons or spin–orbit coupling, but for the values that name the coupling", "program": "dft", "known_error": ""}, "notes": ["HSE06's band edges were sought on its k-mesh, at points where the ground state's bands lie at or near their edges, and where its own levels pointed to a narrower gap. So a place that symmetry doesn't fix is usually taken from those bands, and is only rough.", "The change that spin–orbit coupling makes to the gap is from HSE06 made self-consistent with it.", "Coordinates of k are in the reciprocal axes of the conventional cell."], "structure": {"cell": {"a": 6.166, "b": 5.569, "c": 27.361}, "sites": [["C", "8f", 0, 0.0671, 0.1267], ["C", "8f", 0, 0.1152, 0.5651], ["C", "8f", 0, 0.1994, 0.616], ["H", "8f", 0, 0.0744, 0.9005], ["H", "8f", 0, 0.0596, 0.6436], ["H", "8f", 0, 0.2091, 0.4979], ["O", "8f", 0, 0.1023, 0.444], ["O", "8f", 0, 0.2168, 0.0316], ["I", "8f", 0, 0.0647, 0.8023]], "relaxed_in": "r²SCAN+rVV10", "starting_structure": "a measured one from the Crystallography Open Database"}, "values": {"band_gap_eV": 3.6, "gap_type": "indirect, but nearly direct", "valence_top_at": "near k = (0.29, 0.29, 0)", "conduction_bottom_at": "Γ", "least_direct_gap_eV": 3.62, "least_direct_gap_at": "Γ", "band_gap_with_spin_orbit_eV": 3.36, "gap_type_with_spin_orbit": "indirect", "least_direct_gap_with_spin_orbit_eV": 3.4}, "ground_state": {"method": "r²SCAN+rVV10", "program": "dft", "energy_above_hull_meV_per_atom": 246, "band_gap_eV": 2.84, "band_gap_with_spin_orbit_eV": 2.63, "magnetic_order": "none"}, "notes_on_the_results": {"notes": ["The remaining notes are on the crystal's structure and ground state.", "Its volume ends 7% smaller than in the measured structure from which it began. The calculation leaves out thermal and zero-point expansion."]}, "run_times": {"this_property": ["HSE06 single point with band energies (36 atoms, 36 k-points, bands at 5 k-points): 29 s on 32 vCPUs (Intel Xeon).", "HSE06 single point with band energies (36 atoms, 15 k-points, bands at 2 k-points): 37 s on 16 vCPUs (Intel Xeon).", "HSE06+SOC single point with band energies (36 atoms, 15 k-points, bands at 2 k-points): 2.7 min on 32 vCPUs (Intel Xeon).", "Together these used 1.9 vCPU-hours."]}}